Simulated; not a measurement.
{"formula": "BiAuO3", "space_group": "Pnma", "property": "spin–orbit splittings at the band edges", "method": {"name": "r²SCAN with spin–orbit coupling", "program": "dft", "known_error": "In our tests on 11 semiconductors with no atom heavier than tellurium, r²SCAN's split-off energies were typically 5% under the measured ones (in Carrier and Wei, arXiv:cond-mat/0403409), while its gaps are usually too narrow, and its spin splittings have had only one test against measurement (Sakano et al., arXiv:1205.3005)."}, "notes": ["The bands, and so the gap, were made self-consistent with spin–orbit coupling, with no atom moved.", "The crystal has an inversion, which with time reversal keeps every level twofold, so no band's spins are split.", "Coordinates of k are in the reciprocal axes of the conventional cell.", "The remaining notes are on the crystal's structure and ground state.", "In our tests on compounds of Rh, Ir, Pd, Pt or Au with oxygen or a halogen, the gap in r²SCAN+rVV10 was typically 30 to 50% narrower than HSE06's, which may itself be too wide."], "caution": "The crystal's structure or ground state is in some doubt; see the notes after the results.", "values": {"r²SCAN_gap_without_the_coupling_eV": 1.15, "r²SCAN_gap_with_the_coupling_eV": 1.19, "valence_top_at": "Γ", "conduction_bottom_at": "zone-boundary point k = (0.5, 0, 0.5)", "valence_spin_splitting_meV": 0, "valence_spin_splitting_coefficient_α_eV_Å": 0, "conduction_spin_splitting_meV": 0, "conduction_spin_splitting_coefficient_α_eV_Å": 0}, "structure": {"cell": {"a": 7.458, "b": 6.935, "c": 5.59}, "sites": [["Bi", "4c", 0.0915, 0.25, 0.4824], ["Au", "4a", 0, 0, 0], ["O", "4c", 0.4291, 0.25, 0.657], ["O", "8d", 0.1212, 0.5467, 0.6875]], "relaxed_in": "r²SCAN+rVV10", "starting_structure": "a calculated one from the Alexandria database"}, "ground_state": {"method": "r²SCAN+rVV10", "program": "dft", "energy_above_hull_meV_per_atom": 40, "magnetic_order": "none"}, "notes_on_the_results": {"notes": ["Without the coupling, neither edge is a threefold level that lies clear of the other bands, so no split-off energy is given.", "The remaining notes are on the crystal's structure and ground state.", "Another structure of this formula, one built by analogy with a form of LaAuO₃, in space group Pbcm, lies 34 meV per atom below the crystal."]}, "run_times": {"this_property": ["r²SCAN single point, 2 runs (20 atoms): 10 s (36 k-points) and 22 s (144 k-points) on 4 vCPUs.", "r²SCAN single point with band energies, 4 runs (20 atoms, 36 k-points): from 21 s (bands at 73 k-points) to 46 s (bands at 47 k-points) on 4 vCPUs (Intel Xeon), summing to 2.0 min.", "r²SCAN+SOC single point with band energies (20 atoms, 36 k-points, with a search for the band edges over many further k-points): 19 s on 16 vCPUs (AMD EPYC).", "Together these used 15 vCPU-minutes."]}}